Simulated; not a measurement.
{"formula": "Cu2HgSiSe2S2", "space_group": "C2", "property": "Pockels effect", "method": {"name": "r²SCAN perturbation theory for χ⁽²⁾, the Raman tensors, the Born charges and the vibrations at Γ, in a clamped cell at 0 K and at low optical frequency", "program": "The DFT code, with our own scripts for combining those by Veithen, Gonze and Ghosez's formula", "known_error": "The error of these figures isn't known, since our tests against measurement counted no such run."}, "notes": ["Copper's filled 3d levels lie too high in r²SCAN, which often makes the gap far too narrow, so the electrons' response may be several times too large.", "The values leave out spin–orbit coupling.", "The remaining notes are on the crystal's structure and ground state.", "r²SCAN puts Cu's and Ag's filled d levels too high, so such a compound's gap is typically 0.6 to 1.1 eV too narrow, and can close."], "caution": "Some of these results are doubtful; see the notes after them.", "structure": {"cell": {"a": 11.9, "b": 5.605, "c": 5.613, "beta": 117.3}, "sites": [["Cu", "4c", 0.2502, 0, 0.2799], ["Hg", "2a", 0, 0.506, 0], ["Si", "2b", 0, 0.0208, 0.5], ["Se", "4c", 0.1362, 0.79, 0.8533], ["S", "4c", 0.1277, 0.2273, 0.4072]], "relaxed_in": "r²SCAN", "starting_structure": "a calculated one from the Open Quantum Materials Database"}, "values": {"largest_r_pm_per_V": null, "largest_n3r_pm_per_V": null, "largest_n3r_over_the_permittivity_along_the_field_pm_per_V": null}, "ground_state": {"method": "r²SCAN", "program": "dft", "energy_above_hull_meV_per_atom": 21, "magnetic_order": "none"}, "notes_on_the_results": {"notes": ["This run failed a check, so its figures are only in these notes, as calculated, and aren't given as values. In r²SCAN the least direct gap is only 0.44 eV, under our limit of 0.7 eV, below which a response of third order depends strongly on the gap, and may not be converged.", "The electrons' response keeps r²SCAN's own gap, which is about 0.4 eV on its k-mesh, though a mesh can miss the band edges. The cell is clamped, as above its acoustic resonances, so the part that a piezoelectric strain adds is left out.", "r in pm/V, with its electrons' and its ions' parts in brackets, and x along a, y along b and z normal to both: r₃₂ = +6.66 (+3.06, +3.60), r₄₃ = +5.57 (+3.01, +2.56), r₆₃ = +2.93 (+1.51, +1.41), r₅₂ = +2.76 (+1.51, +1.25), r₂₂ = +1.99 (+0.97, +1.01), r₄₁ = +1.93 (+1.33, +0.61), and the other independent entries are smaller.", "The largest coefficient for any polarisation of the light and direction of the field is 8.22 pm/V, for light polarised at θ = 38° from z and φ = 64° from x, and a field at θ = 46° from z and φ = 79° from x. The clamped permittivity along that field is 15.3.", "Of that coefficient, taken as positive, the electrons give +4.23 pm/V and the ions +3.99. The ions' largest parts come from the vibrations at 40 cm⁻¹ (+1.14 pm/V, with its kinetic energy 47% on Hg, 30% on Cu and 17% on Se), 39 cm⁻¹ (+0.86 pm/V, with 50% on Hg, 28% on Cu and 17% on Se) and 140 cm⁻¹ (+0.58 pm/V, with 40% on Se, 35% on Cu and 14% on Hg).", "The electrons' refractive index n at low frequency is 3.005 for light polarised at θ = 78° from z and φ = 0° from x; 3.147 at θ = 12° from z and φ = 180° from x; 3.153 along b (x lies along a, and z is normal to a and b). A field E changes the refractive index n by −n³rE/2.", "The product n³r reaches 251 pm/V, for about the same light and field as r.", "The ratio of n³r to the clamped permittivity along the field reaches 16.9 pm/V, for light polarised at θ = 39° from z and φ = 72° from x, and a field at θ = 44° from z and φ = 53° from x. There n is 3.131, the clamped permittivity is 14.2, and r is 7.85 pm/V, of which the electrons give +4.17 pm/V and the ions +3.68. The ions' largest parts come from the vibrations at 40 cm⁻¹ (+0.89 pm/V, with its kinetic energy 47% on Hg, 30% on Cu and 17% on Se) and 53 cm⁻¹ (+0.83 pm/V, with 57% on Hg, 14% on Se and 14% on Cu)."]}, "run_times": {"this_property": ["r²SCAN DFPT Raman tensors and χ⁽²⁾ with their ground state (8 atoms, 4×4×4 k-mesh, 8×8×8 k-mesh for the density and further k-points of its own for the field's response): 12 min on 16 vCPUs (AMD EPYC).", "r²SCAN DFPT Γ-point phonons, permittivity and Born charges with their ground state (8 atoms, 240 k-points, further k-points of its own for the field's response): 2.7 min on 16 vCPUs (AMD EPYC).", "Together these used 3.9 vCPU-hours."]}}